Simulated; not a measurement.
{"film": "amorphous In–Zn oxide (In:Zn = 1:3)", "defect": "one H in an oxygen vacancy", "method": "Plane-wave PAW DFT in VASP 6.6.1, with the potentials In_d, Ga_d_GW, Zn, O and H, at 450 eV, in a periodic amorphous cell of about 72 metal atoms, made self-consistent at the one k-point (¼, ¼, ¼). Each run begins with a rough one in PBEsol, which in a charged cell gives a BRMIX warning, as it starts from neutral atoms. Every run is a single point at a structure that r²SCAN relaxed in our DFT code, in a cell that a learned potential had quenched. A defect's structure is a minimum from a search about one site. It needn't be the lowest there, nor its charge the stable one. The cell has one defect for about 100 O, and a uniform background cancels any charge. Its O are matched to the perfect film's by the least movement, which also names any vacant site, and a distance from the defect is from the nearest of that site and its H. r²SCAN and LAK are meta-GGAs, and HSE06 is a screened hybrid. A quadrupole coupling, as NMR sees it, is C_Q = eQV_zz/h, where V_zz is the largest principal value in size of the electric field gradient at the nucleus, with the atoms at rest and no spin. η is that tensor's asymmetry, from 0 to 1, and near 1 the sign of C_Q means little. Q is 2.85783 for ²H, −25.58 for ¹⁷O, 772 for ¹¹⁵In, 107 for ⁷¹Ga and 122 for ⁶⁷Zn, in mb (Pyykkö, Mol. Phys. 116, 1328, 2018), the last good to 8%. The cores are frozen, so their polarisation is left out. The atoms described are any H, any hydroxyl's O, the nearest metal to any H on metal and, where electrons are trapped, the nearby metal or pair of metals whose spheres gain most s electrons in r²SCAN. Beside an H, those must also match the metals that hold the electrons in our DFT code. If that leaves no O or no metal, the most changed one is added, which is that within 4 Å whose 1s level the defect moves most, up or down. In, Ga and Zn count as bonded to O within 2.65, 2.35 and 2.5 Å, and to H within 2.45, 2.2 and 2.25, and H to O within 1.3.", "film's_making": "The film is modelled by 7 cubic, periodic and stoichiometric cells of 153 atoms, with no surface and no hydrogen of their own. A learned potential cooled each from a melt, at 30 K/ps from 1,900 to 700 K, at no pressure. Most compositions were cooled more slowly, but those like this one then tend to crystallise. 3 more of this film's cells were dropped for beginning to crystallise. r²SCAN relaxed the cells to zero pressure, though a cube keeps a shear stress of about 1 GPa, and aged them: it put a vacancy (neutral, and +2) or a proton at each O, or a hydride beside each metal atom, relaxed, undid that and relaxed again, and kept any form that was over 0.04 eV lower with no O–O or metal–metal bond. A wider search can still find lower ones. A sputtered or ALD film isn't made so, and its structure may differ.", "known_errors": "Against PySCF's r²SCAN with all electrons in 11 small molecules, the gradients at In, Ga and Zn were on average 10 to 12% too small with the usual potentials, and 2 to 4% with semicore ones, which free the next s and p shells. With either they were about 4% too small at O, and 3% too large at H. In four cells of amorphous InGaZnO₄, semicore potentials raised In's by 10%, Ga's by 9% and Zn's by 4%. No value here is corrected for that. In five defects' cells with the usual potentials, a cutoff of 600 eV or four k-points moved an element's in r²SCAN by under 1% on average. No larger cell was tried, and no second code has repeated a film.", "lab_check": "Against seven measured couplings of Zn, Ga and O in crystalline oxides and hydroxides, r²SCAN's median miss was 20%, which misses our bar of 15%, LAK's 20% and HSE06's 18%. r²SCAN's were 20 to 26% too small at three Ga, 43% at the one Zn, and up to 17% too large at three O. With semicore potentials, which we tried afterwards, its median miss was 18%. We found none at In or H, or in a film.", "series": "Quadrupole couplings: single H atoms in oxygen vacancies in amorphous In–Zn oxide (In:Zn = 1:3)", "cell": {"name": "cell 4, site 120", "atoms_with_no_defect": "In18 Zn54 O81", "side_Å": 12.36, "film's_density_g/cm³": 6.03}, "charge": "+1", "hydrogen_is": "H on metal", "metals_about_the_vacant_site_in_the_perfect_film": "In2Zn2", "atoms_within_4_Å_of_the_defect_or_described_below,_by_their_numbers_in_this_cell,_xyz_in_Å": "the vacant site: 0.27 -0.44 0.20; H 152: 0.00 0.00 0.00; Zn 71: -0.73 1.54 0.39; In 6: -0.24 -0.70 -1.78; In 0: 2.74 -0.60 -0.27; O 75: 0.35 1.94 1.87; Zn 30: 0.94 0.22 2.76; Zn 38: -0.87 -2.30 1.87; O 76: 1.87 -0.50 -2.18; O 151: 2.64 0.04 1.76; O 112: -2.40 -0.78 -1.49; O 140: -0.54 1.37 -2.57; O 94: -0.44 -2.85 -1.39; O 114: 2.38 1.79 -0.50; O 86: -2.46 1.82 -0.35; Zn 22: 0.80 2.56 -1.58; O 136: -2.47 -1.80 0.97; Zn 65: -3.15 -0.04 0.36; O 118: 2.54 -2.68 0.21; O 74: 0.07 -1.39 3.26; Zn 56: 2.35 2.05 1.36; Zn 67: 0.92 -3.78 -0.34; O 142: -0.11 -3.99 1.28; O 78: -0.18 3.74 -0.36; In 4: -2.70 1.12 -2.40; In 3: -2.50 -2.86 -0.87", "about_this_form": ["A wider search in r²SCAN has since found a lower form at this site and charge."], "nuclei": [{"nucleus": "²H of atom 152", "is": "an H on metal", "neighbours_(and_how_many_O_each_metal_has)": "Zn at 1.75 Å (3 O), In at 1.93 Å (5 O); nearest O at 2.72 and 2.92 Å", "C_Q_MHz": {"r²SCAN": 0.04, "LAK": 0.042, "HSE06": 0.042}, "η": {"r²SCAN": 0.59, "LAK": 0.59, "HSE06": 0.6}}, {"nucleus": "¹⁷O of atom 76", "is": "the most changed O within 4 Å", "neighbours_(and_how_many_O_each_metal_has)": "In at 2.10 Å (5 O), Zn at 2.14 Å (4 O), In at 2.16 Å (5 O), In at 2.20 Å (6 O)", "from_the_defect_Å": 2.87, "in_the_perfect_film": "Zn at 2.07 Å (4 O), In at 2.14 Å (6 O), In at 2.18 Å (6 O), In at 2.18 Å (6 O)", "moved_from_there_Å": 0.06, "in_the_perfect_film_in_r²SCAN": {"C_Q_MHz": 3.19, "η": 0.3}, "C_Q_MHz": {"r²SCAN": 3.31, "LAK": 3.02, "HSE06": 3.53}, "η": {"r²SCAN": 0.58, "LAK": 0.62, "HSE06": 0.58}}, {"nucleus": "⁶⁷Zn of atom 71", "is": "the nearest metal to an H on metal", "neighbours": "O at 1.88, 1.90 and 2.39 Å; H at 1.75 Å; nearest metal Zn at 2.70 Å", "from_the_defect_Å": 1.75, "in_the_perfect_film": "O at 1.88, 1.91 and 1.99 Å; nearest metal Zn at 2.81 Å", "moved_from_there_Å": 0.31, "in_the_perfect_film_in_r²SCAN": {"C_Q_MHz": 48.0, "η": 0.46}, "C_Q_MHz": {"r²SCAN": -38.9, "LAK": -39.3, "HSE06": -40.7}, "η": {"r²SCAN": 0.92, "LAK": 0.94, "HSE06": 0.89}}], "other_atoms_within_4_Å": {"columns": "the atom (and its neighbours), its distance from the defect in Å, C_Q in MHz in the perfect film in r²SCAN, the same here in r²SCAN, LAK and HSE06, and η here in r²SCAN", "rows": ["In 6 (5 O and 1 H, was 6 O) 1.93 162 138 138 146 0.26", "In 0 (5 O, was 6 O) 2.53 112 140 140 146 0.86", "O 75 (InZn3) 2.72 2.91 3.01 2.89 3.10 0.09", "Zn 30 (4 O) 2.73 18.2 17.8 18.0 18.2 0.86", "Zn 38 (4 O) 2.74 11.7 34.4 35.1 35.1 0.32", "O 151 (In2Zn2) 2.88 3.14 3.80 3.63 3.96 0.88", "O 112 (In3Zn) 2.93 4.00 3.84 3.60 4.03 0.57", "O 140 (In3Zn) 2.96 2.50 2.55 2.40 2.66 0.60", "O 94 (In2Zn2) 2.97 -1.78 1.92 1.90 1.95 0.84", "O 114 (InZn3) 3.02 -1.36 1.08 1.05 1.13 0.82", "O 86 (InZn4, was InZn3) 3.08 -3.01 -2.64 -2.56 -2.70 0.84", "Zn 22 (4 O) 3.12 18.7 19.3 19.7 19.6 0.95", "O 136 (InZn3) 3.15 2.74 3.40 3.23 3.49 0.42", "Zn 65 (5 O) 3.17 21.0 21.8 22.2 21.8 0.09", "O 118 (InZn3) 3.19 -0.57 -1.04 -0.83 -1.25 0.42", "O 74 (Zn4) 3.21 4.00 4.62 4.30 4.83 0.08", "Zn 56 (4 O) 3.41 -31.5 -32.4 -32.7 -34.5 0.31", "Zn 67 (4 O) 3.45 9.2 -4.4 -4.4 -4.6 0.70", "O 142 (Zn4) 3.73 2.95 2.96 2.77 3.10 0.94", "O 78 (InZn4, was InZn3) 3.77 3.26 3.60 3.43 3.75 0.55", "In 4 (5 O) 3.78 284 286 284 302 0.30", "In 3 (5 O) 3.83 216 215 212 228 0.70"]}, "run_times": ["r²SCAN ground state, with core levels and field gradients, in VASP, 2 runs (153 atoms): 388 to 417 s each on 16 vCPUs (AMD EPYC).", "LAK ground state, with core levels and field gradients, in VASP (153 atoms): 619 s on 16 vCPUs (Intel Xeon).", "HSE06 ground state, with core levels and field gradients, in VASP (153 atoms): 1,525 s on 16 vCPUs (AMD EPYC)."]}